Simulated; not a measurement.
{"formula": "InGa2Ge2", "space_group": "I4/mmm", "property": "Bader charges", "method": {"name": "r²SCAN, with Bader's analysis of the density", "program": "our DFT code", "known_error": "In our tests on over 100 crystals, our DFT code's and VASP's mean charges of an element differed by 0.01 e in the median, and by about 0.3 e at most, in perchlorates, where our DFT code's match a calculation with all the electrons."}, "notes": ["A Bader charge is not an oxidation state: in a salt it's usually smaller, and in an alloy it also counts how the atoms share the space.", "Our own script averages the atoms' charges, and gives any maximum of the density on a bond between two like atoms of a non-metal or metalloid to those atoms.", "Electrons between the atoms, as in an electride, count as an atom's unless the density has a maximum there."], "values": {"mean_charges_e": {"In": 0.44, "Ga": 0.2, "Ge": -0.42}, "mean_basin_volumes_Å3": {"In": 25.8, "Ga": 18.2, "Ge": 22.3}}, "structure": {"cell": {"a": 4.631, "c": 9.96}, "sites": [["In", "2a", 0, 0, 0], ["Ga", "4d", 0, 0.5, 0.25], ["Ge", "4e", 0, 0, 0.3753]], "relaxed_in": "r²SCAN", "starting_structure": "a calculated one from the Alexandria database"}, "ground_state": {"method": "r²SCAN", "program": "our DFT code", "energy_above_hull_meV_per_atom": 141, "magnetic_order": "none"}, "run_times": {"this_property": ["Our DFT code, r²SCAN single point with Bader charges (5 atoms, 864 k-points): 10 s on 4 vCPUs (AMD EPYC)."]}}